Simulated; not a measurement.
{"title": "Selective deposition: binding and first reactions of AlMe₃ [trimethylaluminium] on amorphous HfO₂ with 6.7 OH per nm²", "notation": "A star marks what is bound to the surface. Me is methyl.", "series": [{"series": "Selective deposition: AlMe₃ [trimethylaluminium] on each surface", "what_changes": "the surface"}, {"series": "Selective deposition: each precursor on amorphous HfO₂ with 6.7 OH per nm²", "what_changes": "the precursor"}], "method": {"slab": "The slab was cut from a glass that the learned potential PET-MAD-S 1.6 quenched from the melt, and that r²SCAN+rVV10 relaxed to zero stress. Its lower part is held, and carries three split water molecules. That potential placed the water, and annealed the slab, and r²SCAN+rVV10 then chose among several forms. For this record DFT relaxed all but the 49 held atoms of the slab's 105 (Hf₂₈H₁₄O₆₃), in a periodic cell of 11.05 by 10.82 Å at 92° (1.19 nm²) that is 32.5 Å high.", "dft": "Plane-wave PAW DFT, with a cutoff of 540 eV (around which the plane waves fade out), the Γ point alone, Gaussian smearing of 0.01 eV and a dipole correction. Each gas is one molecule in a box, at the same cutoff. Structures were converged on r²SCAN+rVV10's own forces, to 0.03 eV/Å unless a doubt says otherwise, by our optimiser, in which a learned potential only chooses the next point. Each energy is then a single point with a search for lower electronic states, magnetic ones included. The values in HSE06-D3(BJ), optB88-vdW, rev-vdW-DF2 and ωB97M-V are such single points on r²SCAN+rVV10's structures, and not those methods' own minima or saddles.", "search_for_poses": "Poses of the whole molecule were proposed by the learned potential PET-MAD-S 1.6.0 and another learned potential, from 240 starts and by brief heating. DFT relaxed 6 of the lowest. The bound state is the lowest that stayed whole, of those and of the reactions' own starts, and a lower one may exist.", "search_for_reactions": "The sorts of reaction were chosen by rule, from the molecule's groups and the face's sites. Each was searched with the potential PET-MAD (PET-MAD-S 1.6, learned from r²SCAN without spin), with D3(BJ) added, from many docked starts at a few sites of each kind and from the lowest poses, by climbing from half-made bonds and by driving them. A second search with a learned potential proposed further paths. DFT followed the likeliest paths of the likeliest sorts, going by their tops and by how firmly their products are held. A product is its own path's, and a lower one may lie at another site. A saddle has a negative curvature in DFT, and was followed down on both sides. No barrier was searched for between the gas, the bound state and a path's own start. A lower path, or another reaction altogether, may exist.", "warnings": "The optimiser's points go through the program's interface for dynamics, which can warn of a trajectory's energy whenever the search jumps to an unrelated structure. A real change of electronic state at a given structure shows against its single point, and is then listed as a doubt.", "states": "All of these are r²SCAN+rVV10's, unless a key names another method. An atom's number is its place in the cell, and a bonded neighbour is any atom within about 1.3 times the sum of the covalent radii, which at a saddle can be a mere contact. Energies count from the surface before the step, with any arriving gas far away. An imaginary wavenumber is from DFT's curvature along a direction that the optimiser's model gave, so its size is a lower limit. A slab's gap and edges are those of the whole thin slab at its k-points, surface states and underside included, so they aren't the material's own. Where a molecule has no bound empty level, its LUMO is a state of its box. The dipole is the whole cell's, and is positive where its positive end is on top. Lists of vibrations hold the other atoms still, and so can give a smaller imaginary one. Positions are those of the molecule and the atoms that hold it, with the vacuum along +z."}, "known_errors": ["This method's transition states missed our check against measurements: r²SCAN+rVV10 put 18 of 19, mostly of small molecules on silicon and metals, lower against the gas than experiments do, and was off by 0.38 eV on average (76% of their mean size, or 3.7 decades in a rate at 250 °C), and rev-vdW-DF2 by 0.30 eV (59%). A second check judged r²SCAN+rVV10's mean errors by pass marks that we fixed beforehand. Its measurements are mostly of small molecules, and its desorptions mostly of weakly bound ones, near 200 K. The 55 free-energy barriers to desorption from metals were 22% off, mostly too high, which passes, but is no better than guessing one value for all (rev-vdW-DF2 was 30% off, mostly too low, and misses). Without Au and Ag r²SCAN+rVV10's error is 32%, which would miss. The 31 on bare oxides and graphite were 18% off, which passes (rev-vdW-DF2 was 29% off, and misses). The 20 prefactors of desorption were 1.5 decades off, mostly too high, which only just passes, but is no better than guessing one value for all. The 16 free-energy barriers to a first reaction on metals were 26% off, mostly too low, which misses (rev-vdW-DF2 was 26% off, mostly too low, and misses). The 14 free-energy barriers to a layer's decomposition on metals were 51% off, mostly too high, which misses, and is no better than guessing one value for all (rev-vdW-DF2 was 50% off, and misses). The worst was four times too high, in a perfect layer that left its fragments no free site, and 3 more layers gave no value. The 10 chances that a precursor reacts at a collision were 4.2 decades off, too high in 8, which misses, and is no better than guessing one value for all (rev-vdW-DF2 was 4.0 decades off, too high in 8, and misses). About half of those references are our estimates from the dose that saturates a face, whereas the calculation is for its best site. The 12 chances that H₂ or CH₄ reacts at a collision with a metal were 1.6 decades off, too high in 12, which passes (rev-vdW-DF2 was 1.0 decades off, too high in 10, and passes). The 43 full layers' densities were 27% off, which misses. On metals the outcome was right for 42 of 43 molecules that react on heating, and 18 of 27 that leave whole, which misses. Another 5 of its slowest cases hadn't ended. No rate was checked for a precursor of Mo, Ru or Hf, on a native oxide, or for any precursor on a layer.", "In r²SCAN+rVV10, 39 bound states moved by 0.02 eV on average (1% of the binding), and by 0.2 eV at most. The tops of 34 fastest reactions moved by 0.11 eV (11% of the barrier): four were lower by 0.1 to 0.5 eV, and three were higher, the worst by 0.8 and 1.2 eV. Once a slower reaction's top fell by 0.5 eV, which made it the fastest. Both searches share their potentials and their rules for sites, so they can miss the same path.", "Outside the rates, energies are electronic ones, extrapolated to no smearing, with no zero-point, thermal or entropy terms and no spin–orbit coupling. They hold for this slab and coverage, and the slab's size wasn't varied for this case.", "The face is one ideal slab, without steps, defects or impurities other than any that its description names, and it carries one such molecule in each cell.", "These are calculated steps on ideal slabs, and no forecast of whether or where a film grows, even where the methods agree. A rule that we built on such steps called 22 of 50 published cases of selective deposition rightly (44%), where always saying “no selectivity” gets 25."], "doubts": ["This is one patch of 1.2 nm² of one glass, whose sites differ from each other and from other patches'."], "binding": {"value": {"quantity": "adsorption energy, which is negative where it binds. With its sign turned it's the barrier to desorption, if none lies in the way of adsorption", "eV": {"r²SCAN+rVV10": -1.72, "HSE06-D3(BJ)": -1.84, "optB88-vdW": -1.59, "rev-vdW-DF2": -1.37, "ωB97M-V": -1.75}, "agreement": "The slab's 5 methods with dispersion agree on the sign, and span 0.47 eV, or 27% of r²SCAN+rVV10's value."}, "relaxed_poses_above_the_lowest_in_r²SCAN+rVV10_eV": "0.00, 0.00, 0.01, 0.01, 0.02, 0.06. These are the relaxations' own energies, before any search for a lower magnetic state.", "held_by": "1 bond between its Al and the face's O and 1 bond between its C and the face's Hf", "shortest_distances_Å": {"its Al to the face's O": 1.88, "its C to the face's Hf": 2.78}, "its_most_stretched_bond": "Al–C, by 4%", "states": {"the surface alone": {"bonded_neighbours_Å": {"Hf73": "O59 1.95, O63 2.05, O76 2.08, O77 2.09, O66 2.20, O67 2.23", "O76": "Hf73 2.08, Hf69 2.10, Hf60 2.14"}, "bader_charges_e": {"Hf73": 2.67, "O76": -1.35}, "gap_eV": {"r²SCAN+rVV10": 4.29, "HSE06-D3(BJ)": 5.31}, "band_edges_from_the_vacuum_eV": {"r²SCAN+rVV10": {"highest_filled": -5.69, "lowest_empty": -1.4}, "HSE06-D3(BJ)": {"highest_filled": -6.39, "lowest_empty": -1.07}}, "dipole_e_Å": 0.45}, "the free molecule": {"bonded_neighbours_Å": {"Al106": "C107 1.95, C111 1.95, C115 1.95"}, "bader_charges_e": {"Al106": 2.35}, "homo_lumo_gap_eV": {"r²SCAN+rVV10": 5.74, "HSE06-D3(BJ)": 6.4}}, "the bound molecule": {"bonded_neighbours_Å": {"Hf73": "O59 2.00, O63 2.05, O77 2.09, O66 2.20, O76 2.20, O67 2.22, C107 2.78", "O76": "Al106 1.88, Hf69 2.18, Hf73 2.20, Hf60 2.21", "Al106": "O76 1.88, C115 1.97, C111 1.97, C107 2.04"}, "bader_charges_e": {"Hf73": 2.68, "O76": -1.51, "Al106": 2.42, "sum over the atoms from the gas": 0.06}, "gap_eV": {"r²SCAN+rVV10": 3.96, "HSE06-D3(BJ)": 4.96}, "dipole_e_Å": 0.18}}, "vibrations": {"method": "r²SCAN+rVV10, harmonic, with imaginary wavenumbers written as negative", "moving_atoms": "C3H9AlO", "zero_point_energy_less_the_reactants_eV": 0.09, "wavenumbers_per_cm": [3102, 3099, 3055, 3043, 3040, 3037, 2982, 2976, 2968, 1488, 1458, 1454, 1449, 1445, 1426, 1255, 1219, 1178, 732, 712, 693, 631, 626, 601, 586, 574, 557, 505, 461, 445, 299, 287, 227, 200, 185, 167, 164, 158, 143, 108, 92, 62]}, "positions_Å": "O59 6.67 10.46 13.55; Hf60 10.49 11.89 13.97; O63 8.55 12.50 14.27; O66 6.22 12.67 15.07; O67 8.01 8.83 14.84; Hf69 10.17 8.55 14.75; Hf73 7.60 10.97 15.24; O76 9.74 10.54 15.54; O77 6.08 10.62 16.63; Al106 9.78 10.81 17.40; C107 8.51 12.40 17.45; H108 9.20 13.25 17.33; H109 8.21 12.37 18.51; H110 7.60 12.74 16.93; C111 9.12 9.14 18.19; H112 8.13 8.78 17.90; H113 9.09 9.29 19.28; H114 9.82 8.31 18.03; C115 11.45 11.38 18.28; H116 12.05 10.48 18.50; H117 12.07 12.12 17.78; H118 11.19 11.79 19.26"}, "reactions": [{"sort": "exchange of its Me with the face's O–H", "equation": "O–H* + AlMe₃ → O–AlMe₂* + CH₄", "reacting_bonds": {"where_the_path's_search_began": "at an OH bonded to two Hf, with that group's own hydrogen, from a start that also touches an OH bonded to one Hf", "bonds_to_form": ["H95–C107", "Al106–O94"], "bonds_to_break": ["O94–H95", "Al106–C107"], "pairs_that_the_search_drew_together": ["Al106–O103"]}, "outcome": "One saddle was found on the path.", "values": [{"quantity": "barrier, from the bound molecule to the highest saddle", "eV": {"r²SCAN+rVV10": 0.34, "HSE06-D3(BJ)": 0.49, "optB88-vdW": 0.36, "rev-vdW-DF2": 0.23, "ωB97M-V": 0.63}, "agreement": "The slab's 5 methods with dispersion span 0.40 eV, or 118% of r²SCAN+rVV10's value."}, {"quantity": "energy of the highest saddle, from the reactants apart", "eV": {"r²SCAN+rVV10": -1.37, "HSE06-D3(BJ)": -1.35, "optB88-vdW": -1.22, "rev-vdW-DF2": -1.14, "ωB97M-V": -1.12}, "agreement": "The slab's 5 methods with dispersion agree on the sign, and span 0.25 eV, or 18% of r²SCAN+rVV10's value."}, {"quantity": "reaction energy with all the products on the surface, from the reactants apart", "eV": {"r²SCAN+rVV10": -3.44, "HSE06-D3(BJ)": -3.51, "optB88-vdW": -3.32, "rev-vdW-DF2": -3.13, "ωB97M-V": -3.35}, "agreement": "The slab's 5 methods with dispersion agree on the sign, and span 0.38 eV, or 11% of r²SCAN+rVV10's value."}, {"quantity": "reaction energy with the by-product in the gas, from the reactants apart", "eV": {"r²SCAN+rVV10": -3.23, "HSE06-D3(BJ)": -3.24, "optB88-vdW": -3.06, "rev-vdW-DF2": -2.94, "ωB97M-V": -3.12}, "agreement": "The slab's 5 methods with dispersion agree on the sign, and span 0.30 eV, or 9% of r²SCAN+rVV10's value."}, {"quantity": "desorption energy of the by-product, which includes the surface's relaxation afterwards, with no barrier searched for", "eV": {"r²SCAN+rVV10": 0.21, "HSE06-D3(BJ)": 0.27, "optB88-vdW": 0.26, "rev-vdW-DF2": 0.19, "ωB97M-V": 0.23}, "agreement": "The slab's 5 methods with dispersion agree on the sign, and span 0.08 eV, or 38% of r²SCAN+rVV10's value."}], "states": [{"state": "the path's start", "is": "a minimum", "energy_eV": -1.65, "lengths_Å": {"H95–C107": 2.05, "Al106–O94": 3.16, "O94–H95": 0.97, "Al106–C107": 2.02, "Al106–O103": 1.87}, "bonded_neighbours_Å": {"O94": "H95 0.97, Hf84 2.09, Hf55 2.15", "H95": "O94 0.97", "O103": "H104 1.00, Al106 1.87, Hf55 2.08", "Al106": "O103 1.87, C115 1.97, C111 2.00, C107 2.02", "C107": "H109 1.10, H108 1.10, H110 1.10, Al106 2.02"}, "bader_charges_e": {"O94": -1.32, "H95": 0.62, "O103": -1.43, "Al106": 2.43, "C107": -0.69, "sum over the atoms from the gas": 0.03}, "gap_eV": {"r²SCAN+rVV10": 3.56, "HSE06-D3(BJ)": 4.55}, "dipole_e_Å": -0.29}, {"state": "the saddle", "is": "a saddle", "energy_eV": -1.37, "lengths_Å": {"H95–C107": 1.4, "Al106–O94": 2.93, "O94–H95": 1.23, "Al106–C107": 2.14, "Al106–O103": 1.82}, "angles_deg": {"O94–H95–C107": 168, "Al106–C107–H95": 70, "H95–O94–Al106": 39, "C107–Al106–O94": 60}, "imaginary_wavenumber_per_cm": 962, "bonded_neighbours_Å": {"O94": "H95 1.23, Hf84 2.04, Hf55 2.08", "H95": "O94 1.23, C107 1.40", "O103": "H104 1.00, Al106 1.82, Hf55 2.13", "Al106": "O103 1.82, C115 1.96, C111 1.97, C107 2.14", "C107": "H108 1.09, H110 1.09, H109 1.10, H95 1.40, Al106 2.14"}, "bader_charges_e": {"O94": -1.3, "H95": 0.47, "O103": -1.46, "Al106": 2.44, "C107": -0.62}, "gap_eV": {"r²SCAN+rVV10": 4.29, "HSE06-D3(BJ)": 5.29}, "dipole_e_Å": 0.1}, {"state": "the path's end", "is": "a minimum", "energy_eV": -3.44, "lengths_Å": {"H95–C107": 1.09, "Al106–O94": 1.82, "O94–H95": 4.36, "Al106–C107": 5.25, "Al106–O103": 1.85}, "bonded_neighbours_Å": {"O94": "Al106 1.82, Hf84 2.05, Hf55 2.14", "H95": "C107 1.09", "O103": "H104 0.99, Al106 1.85, Hf55 2.14", "Al106": "O94 1.82, O103 1.85, C111 1.96, C115 1.97", "C107": "H109 1.09, H110 1.09, H95 1.09, H108 1.09"}, "bader_charges_e": {"O94": -1.47, "H95": 0.01, "O103": -1.44, "Al106": 2.47, "C107": -0.02}, "gap_eV": {"r²SCAN+rVV10": 4.19, "HSE06-D3(BJ)": 5.16}, "dipole_e_Å": 0.13}, {"state": "the surface after the step", "is": "a minimum", "lengths_Å": {"Al106–O94": 1.82, "Al106–O103": 1.85}, "bonded_neighbours_Å": {"O94": "Al106 1.82, Hf84 2.05, Hf55 2.14", "O103": "H104 0.99, Al106 1.85, Hf55 2.14", "Al106": "O94 1.82, O103 1.85, C111 1.96, C115 1.97"}, "bader_charges_e": {"O94": -1.47, "O103": -1.44, "Al106": 2.47}, "gap_eV": {"r²SCAN+rVV10": 4.19, "HSE06-D3(BJ)": 5.16}, "band_edges_from_the_vacuum_eV": {"r²SCAN+rVV10": {"highest_filled": -6.09, "lowest_empty": -1.9}, "HSE06-D3(BJ)": {"highest_filled": -6.69, "lowest_empty": -1.53}}, "dipole_e_Å": 0.12}, {"state": "the leaving gas", "is": "a molecule of CH₄", "lengths_Å": {"H95–C107": 1.09}, "bonded_neighbours_Å": {"H95": "C107 1.09", "C107": "H110 1.09, H109 1.09, H108 1.09, H95 1.09"}, "bader_charges_e": {"H95": -0.01, "C107": 0.02}, "homo_lumo_gap_eV": {"r²SCAN+rVV10": 9.74, "HSE06-D3(BJ)": 10.18}}], "vibrations_at_its_top": {"method": "r²SCAN+rVV10, harmonic, with imaginary wavenumbers written as negative", "moving_atoms": "C3H11AlO", "zero_point_energy_less_the_reactants_eV": -0.01, "wavenumbers_per_cm": [3096, 3075, 3069, 3064, 3062, 3054, 3052, 2993, 2990, 2986, 1571, 1460, 1454, 1451, 1447, 1442, 1401, 1273, 1217, 1214, 1210, 1202, 878, 804, 717, 701, 690, 634, 623, 592, 562, 543, 455, 443, 360, 272, 226, 191, 180, 168, 132, 121, 110, 103, 66, 59, 35, -943]}, "positions_Å": {"the saddle": "Hf55 4.15 4.80 16.73; Hf84 1.96 6.80 15.41; O94 2.95 6.44 17.16; H95 3.16 7.15 18.14; O103 5.19 5.66 18.38; H104 5.94 6.23 18.05; Al106 4.27 6.38 19.77; C107 3.29 8.16 19.09; H108 4.09 8.86 18.87; H109 3.05 8.25 20.16; H110 2.38 8.54 18.60; C111 2.88 5.07 20.26; H112 1.92 5.28 19.77; H113 2.68 5.09 21.34; H114 3.15 4.04 20.02; C115 5.56 7.11 21.05; H116 6.23 7.84 20.59; H117 5.09 7.60 21.90; H118 6.21 6.32 21.46", "the surface after the step": "Hf55 4.16 4.74 16.67; Hf84 1.96 6.81 15.42; O94 2.96 6.44 17.17; O103 5.04 5.66 18.38; H104 5.91 6.07 18.14; Al106 3.77 6.95 18.72; C111 2.65 6.50 20.26; H112 1.73 7.08 20.28; H113 3.16 6.67 21.21; H114 2.35 5.44 20.25; C115 4.68 8.69 18.55; H116 4.88 8.80 17.47; H117 4.13 9.56 18.89; H118 5.64 8.66 19.08"}}, {"sort": "scission of its Al–Me bond", "equation": "AlMe₃ → AlMe₂* + Me*", "reacting_bonds": {"where_the_path's_search_began": "with the molecule's Al brought to an OH bonded to one Hf, and its C to a Hf atom bonded to six O", "bonds_to_form": ["Al106–O100", "C107–Hf73"], "bonds_to_break": ["Al106–C107"]}, "outcome": "One saddle was found on the path.", "values": [{"quantity": "barrier, from the bound molecule to the highest saddle", "eV": {"r²SCAN+rVV10": 0.62, "HSE06-D3(BJ)": 0.7, "optB88-vdW": 0.61, "rev-vdW-DF2": 0.58, "ωB97M-V": 0.64}, "agreement": "The slab's 5 methods with dispersion span 0.12 eV, or 19% of r²SCAN+rVV10's value."}, {"quantity": "energy of the highest saddle, from the reactants apart", "eV": {"r²SCAN+rVV10": -1.1, "HSE06-D3(BJ)": -1.14, "optB88-vdW": -0.98, "rev-vdW-DF2": -0.79, "ωB97M-V": -1.11}, "agreement": "The slab's 5 methods with dispersion agree on the sign, and span 0.35 eV, or 32% of r²SCAN+rVV10's value."}, {"quantity": "reaction energy with all the products on the surface, from the reactants apart", "eV": {"r²SCAN+rVV10": -1.78, "HSE06-D3(BJ)": -1.81, "optB88-vdW": -1.6, "rev-vdW-DF2": -1.4, "ωB97M-V": -1.76}, "agreement": "The slab's 5 methods with dispersion agree on the sign, and span 0.41 eV, or 23% of r²SCAN+rVV10's value."}], "states": [{"state": "the saddle", "is": "a saddle", "energy_eV": -1.1, "lengths_Å": {"Al106–O100": 2.54, "C107–Hf73": 2.5, "Al106–C107": 2.17}, "angles_deg": {"C107–Al106–O100": 139, "Al106–C107–Hf73": 82}, "imaginary_wavenumber_per_cm": 100, "bonded_neighbours_Å": {"Hf73": "O59 2.02, O63 2.05, O76 2.06, O66 2.20, O77 2.21, O67 2.27, C107 2.50", "O100": "H101 0.97, Hf71 2.04", "Al106": "O77 1.92, C115 1.97, C111 1.97, C107 2.17", "C107": "H108 1.09, H109 1.10, H110 1.10, Al106 2.17, Hf73 2.50"}, "bader_charges_e": {"Hf73": 2.67, "O100": -1.31, "Al106": 2.43, "C107": -0.74, "sum over the atoms from the gas": 0.12}, "gap_eV": {"r²SCAN+rVV10": 4.01, "HSE06-D3(BJ)": 4.98}, "dipole_e_Å": 0.2, "other_bonds_since_the_reactants": "O77–Al106 formed"}, {"state": "the path's end", "is": "a minimum", "energy_eV": -1.78, "lengths_Å": {"Al106–O100": 1.83, "C107–Hf73": 2.32, "Al106–C107": 3.58}, "bonded_neighbours_Å": {"Hf73": "O76 2.04, O63 2.04, O59 2.10, O77 2.24, O66 2.27, O67 2.38, C107 2.32", "O100": "H101 1.00, Al106 1.83, Hf71 2.12", "Al106": "O100 1.83, O77 1.88, C115 1.96, C111 1.96", "C107": "H108 1.10, H109 1.10, H110 1.10, Hf73 2.32"}, "bader_charges_e": {"Hf73": 2.64, "O100": -1.45, "Al106": 2.46, "C107": -0.47, "sum over the atoms from the gas": 0.26}, "gap_eV": {"r²SCAN+rVV10": 3.83, "HSE06-D3(BJ)": 4.75}, "dipole_e_Å": 0.24, "other_bonds_since_the_reactants": "O77–Al106 formed"}]}], "rates": {"about": "Rates are by transition-state theory, from each named method's energies on r²SCAN+rVV10's structures, with a value for each temperature. The spread is the range of the methods' logarithms. rev-vdW-DF2 and optB88-vdW are close kin, so their agreement shows little. Gases are ideal, with their translation, rigid rotation, symmetry number and spin. Calculated vibrations are r²SCAN+rVV10's harmonic ones, of the whole molecule and of the surface's light atoms that it engages. A small imaginary one counts as real, and any under 50 cm⁻¹ is raised to that. Estimated vibrations come from a rule of ours, which turns a gas's rigid motions into soft vibrations and is fitted to calculated ones, so their prefactors are only typical ones. On 919 calculated states, most of them outside that fit, it misses the free energy's thermal part by 12% on average (about 13-fold in a rate at 280 °C), and by far more with bulky ligands, so it's shifted to match a like calculated state where there is one. Every site is taken to cover 0.2 nm², to match the calculated one, to ignore its neighbours and to trap each molecule that strikes it while it's empty. Desorption follows from that by detailed balance. “At once” marks a constant over kT/h, about 10¹³ s⁻¹, where this theory fails and no spread is given. A reaction's rate is how fast an unreacted site is converted for good, if that were its only reaction. A product can fall back until its by-product leaves, or until a further step uses it up, which is assumed to take a second. Only the time that a site spends unreacted is counted, so a rate can exceed that step's. The rate includes the wait for a molecule, so it can't exceed the collisions, and methods that all reach that limit may still differ on the barrier. Tunnelling, other conformers and a weakly bound molecule's free gliding are left out, so the spread isn't the whole error. These are single steps on an ideal face, and not rates of growth.", "celsius": [150, 250, 350, 450], "gas_pressure_Pa": 10, "log10_collisions_with_a_site_per_second": [4.5, 4.4, 4.4, 4.4], "the_whole_molecule": {"vibrations": "calculated", "entropy_of_adsorption_J_per_mol_K_at_250_C_and_1_bar": -210, "desorption": {"log10_prefactor_per_second_at_250_C": 19.2, "arrhenius_activation_energy_eV_at_250_C": {"r²SCAN+rVV10": 1.6, "rev-vdW-DF2": 1.26, "optB88-vdW": 1.47, "HSE06-D3(BJ)": 1.73, "ωB97M-V": 1.64}, "log10_rate_constant_per_second": {"r²SCAN+rVV10": [0.1, 3.7, 6.2, 8.0], "rev-vdW-DF2": [4.1, 7.0, 9.0, 10.4], "optB88-vdW": [1.6, 5.0, 7.3, 8.9], "HSE06-D3(BJ)": [-1.4, 2.5, 5.2, 7.1], "ωB97M-V": [-0.3, 3.4, 5.9, 7.7], "spread": [5.5, 4.5, 3.8, 3.3]}}, "log10_share_of_sites_taken_if_it_did_not_react": {"r²SCAN+rVV10": [0.0, -0.1, -1.8, -3.6], "rev-vdW-DF2": [-0.2, -2.6, -4.6, -6.0], "optB88-vdW": [0.0, -0.7, -2.9, -4.5], "HSE06-D3(BJ)": [0.0, 0.0, -0.8, -2.7], "ωB97M-V": [0.0, 0.0, -1.5, -3.4], "spread": [0.2, 2.6, 3.8, 3.3]}}, "reactions": [{"equation": "O–H* + AlMe₃ → O–AlMe₂* + CH₄", "vibrations": "calculated", "over_its_transition_state_from_the_bound_molecule": {"log10_prefactor_per_second_at_250_C": 13.1, "arrhenius_activation_energy_eV_at_250_C": {"r²SCAN+rVV10": 0.23, "rev-vdW-DF2": 0.12, "optB88-vdW": 0.25, "HSE06-D3(BJ)": 0.38, "ωB97M-V": 0.52}, "log10_rate_constant_per_second": {"r²SCAN+rVV10": [10.4, 10.9, 11.3, 11.5], "rev-vdW-DF2": [11.7, 12.0, 12.2, 12.3], "optB88-vdW": [10.1, 10.7, 11.1, 11.4], "HSE06-D3(BJ)": [8.6, 9.5, 10.0, 10.5], "ωB97M-V": [7.0, 8.1, 8.9, 9.5], "spread": [4.7, 3.9, 3.3, 2.8]}}, "log10_reverse_rate_constant_per_second": {"r²SCAN+rVV10": [-11.8, -7.4, -4.4, -2.2], "rev-vdW-DF2": [-10.8, -6.6, -3.7, -1.6], "optB88-vdW": [-12.1, -7.6, -4.6, -2.4], "HSE06-D3(BJ)": [-12.8, -8.2, -5.1, -2.8], "ωB97M-V": [-13.7, -8.9, -5.7, -3.4], "spread": [2.9, 2.3, 2.0, 1.8]}, "desorption_of_its_by_product": {"log10_prefactor_per_second_at_250_C": 12.7, "arrhenius_activation_energy_eV_at_250_C": {"r²SCAN+rVV10": 0.11, "rev-vdW-DF2": 0.08, "optB88-vdW": 0.15, "HSE06-D3(BJ)": 0.16, "ωB97M-V": 0.12}, "log10_rate_constant_per_second": {"r²SCAN+rVV10": [11.4, 11.7, 11.8, 11.9], "rev-vdW-DF2": [11.8, 12.0, 12.1, 12.1], "optB88-vdW": [10.9, 11.3, 11.5, 11.6], "HSE06-D3(BJ)": [10.8, 11.2, 11.4, 11.6], "ωB97M-V": [11.3, 11.6, 11.7, 11.8], "spread": [1.0, 0.8, 0.7, 0.5]}}, "log10_chance_that_a_colliding_molecule_reacts_before_it_leaves": {"r²SCAN+rVV10": [0.0, 0.0, 0.0, 0.0], "rev-vdW-DF2": [0.0, 0.0, 0.0, 0.0], "optB88-vdW": [0.0, 0.0, 0.0, 0.0], "HSE06-D3(BJ)": [0.0, 0.0, 0.0, 0.0], "ωB97M-V": [0.0, 0.0, 0.0, 0.0], "spread": [0.0, 0.0, 0.0, 0.0]}, "log10_rate_per_site_per_second_if_it_were_the_only_reaction": {"r²SCAN+rVV10": [4.5, 4.4, 4.4, 4.4], "rev-vdW-DF2": [4.5, 4.4, 4.4, 4.4], "optB88-vdW": [4.5, 4.4, 4.4, 4.4], "HSE06-D3(BJ)": [4.5, 4.4, 4.4, 4.4], "ωB97M-V": [4.5, 4.4, 4.4, 4.4], "spread": [0.0, 0.0, 0.0, 0.0]}}, {"equation": "AlMe₃ → AlMe₂* + Me*", "note": "By r²SCAN+rVV10 at 150 °C its product mostly falls back, so its rate rests on the assumed further step, and would be higher if that is quicker.", "vibrations": "calculated and estimated", "over_its_transition_state_from_the_bound_molecule": {"log10_prefactor_per_second_at_250_C": 12.7, "log10_rate_constant_per_second": {"r²SCAN+rVV10": [5.5, 6.8, 7.8, 8.5], "rev-vdW-DF2": [5.9, 7.2, 8.1, 8.7], "optB88-vdW": [5.6, 6.9, 7.9, 8.5], "HSE06-D3(BJ)": [4.4, 6.0, 7.1, 7.9], "ωB97M-V": [5.1, 6.6, 7.6, 8.3], "spread": [1.5, 1.2, 1.0, 0.8]}}, "log10_rate_per_site_per_second_if_it_were_the_only_reaction": {"r²SCAN+rVV10": [1.0, 0.7, -1.3, -3.2], "rev-vdW-DF2": [0.3, -2.3, -4.4, -5.9], "optB88-vdW": [0.4, -0.4, -2.7, -4.4], "HSE06-D3(BJ)": [-0.2, -0.2, -1.1, -3.0], "ωB97M-V": [0.3, 0.1, -1.5, -3.4], "spread": [1.2, 3.0, 3.3, 2.9]}}]}, "run_times": ["placing of the adsorbate's starts, by geometry alone: 3 s on 4 vCPUs (Intel Xeon).", "relaxations with a learned potential, and not DFT, 2 runs (118 atoms): 1 to 43 s each on one shared H100.", "anneals by molecular dynamics, and relaxations with a learned potential, and not DFT, 3 runs (113 to 118 atoms): 21 to 36 s each on one shared H100.", "search for poses with the learned potential PET-MAD-S 1.6.0 and D3 (118 atoms): 1,059 s on 16 vCPUs (AMD EPYC).", "r²SCAN+rVV10 relaxation, with the learned potential PET-MAD choosing the steps, 12 runs (105 to 118 atoms): 46 to 145 s each on 16 vCPUs (AMD EPYC, Intel Xeon).", "r²SCAN+rVV10 single point, with a search for lower electronic states, 13 runs (105 to 118 atoms): 84 to 260 s each on 16 vCPUs (AMD EPYC).", "r²SCAN+rVV10 relaxation of a molecule in the DFT code, with the learned potential PET-MAD choosing the steps, 2 runs (5 to 13 atoms): 16 to 20 s each on 8 vCPUs (AMD EPYC).", "r²SCAN+rVV10 single point of a molecule in the DFT code, with a search for lower electronic states, 2 runs (5 to 13 atoms): 25 to 282 s each on 8 vCPUs (AMD EPYC, Intel Xeon).", "search for the step's paths with the learned potential PET-MAD and D3(BJ), 2 runs (118 atoms): 2,994 to 4,405 s each on 32 vCPUs (AMD EPYC).", "first guesses at the step's saddles with the learned potential PET-MAD and D3(BJ), 2 runs (118 atoms): 307 to 334 s each on 16 vCPUs (Intel Xeon).", "searches for saddles and their ends with a learned potential, and not DFT, 6 runs (118 atoms): 38 to 243 s each on one shared H100.", "turning groups about their bonds, with no energies, 2 runs: 5 s each on 4 vCPUs (Intel Xeon).", "checks of the proposed structures with the learned potential PET-MAD and D3(BJ), 2 runs (118 atoms): 211 to 327 s each on 8 vCPUs (AMD EPYC).", "r²SCAN+rVV10 search for saddles and their ends in the DFT code, with the learned potential PET-MAD choosing the steps, 2 runs (118 atoms): 631 to 2,011 s each on 32 vCPUs (AMD EPYC).", "rev-vdW-DF2 single point of a molecule in the DFT code, with a search for lower electronic states, 2 runs (5 to 13 atoms): 20 to 93 s each on 8 vCPUs (AMD EPYC, Intel Xeon).", "optB88-vdW single point of a molecule in the DFT code, with a search for lower electronic states, 2 runs (5 to 13 atoms): 19 to 138 s each on 8 vCPUs (AMD EPYC, Intel Xeon).", "HSE06-D3(BJ) single point of a molecule in the DFT code, with a search for lower electronic states, 2 runs (5 to 13 atoms): 24 to 91 s each on 8 vCPUs (AMD EPYC, Intel Xeon).", "ωB97M-V single point of a molecule in the DFT code, with a search for lower electronic states, 2 runs (5 to 13 atoms): 57 to 436 s each on 8 vCPUs (AMD EPYC, Intel Xeon).", "rev-vdW-DF2 single point, with a search for lower electronic states, 2 runs (105 to 118 atoms): 45 to 170 s each on 16 vCPUs (AMD EPYC, Intel Xeon).", "optB88-vdW single point, with a search for lower electronic states, 2 runs (105 to 118 atoms): 53 to 61 s each on 16 vCPUs (AMD EPYC).", "HSE06-D3(BJ) single point, with a search for lower electronic states (105 atoms): 22 s on one H200.", "ωB97M-V single point, with a search for lower electronic states (105 atoms): 43 s on one H200.", "rev-vdW-DF2 single points on 4 structures in the DFT code, with a search for lower electronic states (118 atoms): 772 s on 16 vCPUs (Intel Xeon).", "optB88-vdW single points on 4 structures in the DFT code, with a search for lower electronic states (118 atoms): 800 s on 16 vCPUs (Intel Xeon).", "HSE06-D3(BJ) single points on 4 structures in the DFT code, with a search for lower electronic states (118 atoms): 2,607 s on 16 vCPUs (AMD EPYC).", "ωB97M-V single points on 4 structures in the DFT code, with a search for lower electronic states (118 atoms): 9,143 s on 16 vCPUs (AMD EPYC).", "rev-vdW-DF2 single points on 3 structures in the DFT code, with a search for lower electronic states (118 atoms): 184 s on 16 vCPUs (AMD EPYC).", "optB88-vdW single points on 3 structures in the DFT code, with a search for lower electronic states (118 atoms): 174 s on 16 vCPUs (AMD EPYC).", "HSE06-D3(BJ) single points on 3 structures in the DFT code, with a search for lower electronic states (118 atoms): 72 s on one H100.", "ωB97M-V single points on 3 structures in the DFT code, with a search for lower electronic states (118 atoms): 137 s on one H100.", "r²SCAN+rVV10 force constants by finite differences in the DFT code, 16 runs (105 to 118 atoms): 101 to 1,714 s each on 16 vCPUs (AMD EPYC, Intel Xeon).", "r²SCAN+rVV10 force constants by finite differences in the DFT code, 2 runs (5 to 13 atoms): 78 to 360 s each on 8 vCPUs (AMD EPYC).", "HSE06-D3(BJ) single point, with a search for lower electronic states (118 atoms): 433 s on 16 vCPUs (AMD EPYC).", "ωB97M-V single point, with a search for lower electronic states (118 atoms): 1,453 s on 16 vCPUs (AMD EPYC)."]}